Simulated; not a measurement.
{"formula": "Sc4SeS5", "space_group": "C2/m", "property": "surface energy and band edges", "of": {"face": "(0 0 1)", "termination": "half a plane of S, with S at 1.28 Å and Sc at 1.69 Å beneath it as cut"}, "method": {"name": "r²SCAN on a slab, with HSE06 for the band edges that are marked so", "program": "dft", "known_error": "In our tests on ten faces, ionisation energies were on average 0.4 eV off in HSE06 and 0.8 in r²SCAN, and up to 1.1 and 1.7 too low (MgO), and seven faces' affinities 0.3 and 0.4 eV off on average, and up to 0.9 and 1.2; the surface energy is untested."}, "notes": ["The cut leaves half of one plane on each side, and a face that ends in a whole plane can have very different values.", "The cut breaks 6.6 Sc–S (2.58 Å) bonds per nm², for the two new faces together.", "The slab is bare and stoichiometric. A learned potential (PET-OMat) chose its cut and starting positions, from which r²SCAN relaxed it, with its middle held. A reconstruction may have been missed."], "caution": "The crystal's structure or ground state is in some doubt; see the notes after the results.", "structure": {"cell": {"a": 16.132, "b": 3.732, "c": 7.65, "beta": 105.49}, "sites": [["Sc", "4i", 0.1809, 0, 0.1175], ["Sc", "4i", 0.495, 0, 0.7297], ["Se", "2a", 0, 0, 0], ["S", "2c", 0, 0, 0.5], ["S", "4i", 0.3386, 0, 0.1343], ["S", "4i", 0.3379, 0, 0.674]], "relaxed_in": "r²SCAN", "starting_structure": "a calculated one from the Alexandria database", "slab": {"atoms": 60, "thickness_A": 22.1, "surface_cell": {"a": 7.46, "b": 8.28, "gamma": 77.0}}}, "values": {"surface_energy_J_per_m2": 0.51, "ionisation_energy_eV": 6.55, "electron_affinity_eV": 6.11, "ionisation_energy_hse06_eV": 6.9, "electron_affinity_hse06_eV": 5.91, "gap_at_face_eV": 0.44, "tensile_surface_stress_averaged_over_directions_N_per_m": -0.3, "outer_atoms_move_out_from_slab_middle_A": {"S": -0.18}}, "ground_state": {"method": "r²SCAN", "program": "dft", "energy_above_hull_meV_per_atom": 95, "magnetic_order": "none"}, "notes_on_the_results": {"notes": ["The remaining notes are on the crystal's structure and ground state.", "In r²SCAN, a gap as narrow as this crystal's is often half the real one, or less."]}, "run_times": {"this_property": ["The learned potential PET-OMat, first guess at the structure, which DFT may not use (10 atoms): 7 s on 4 vCPUs (Intel Xeon).", "The learned potential PET-OMat, screening and relaxations of candidate slabs, 4 runs (at most 128 atoms): from 38 s (1 face) to 3.7 min (16 faces) on 16 vCPUs, summing to 6.7 min.", "r²SCAN relaxation in a fixed cell, 5 runs (cell with vacuum): from 15 s (20 atoms, 18 k-points, 7 steps) to 93 s (100 atoms, 6 k-points, 6 steps) on 16 vCPUs (AMD EPYC), summing to 3.4 min.", "r²SCAN single point, 7 runs (cell with vacuum): from 9 s (20 atoms, 32 k-points) to 75 s (100 atoms, 12 k-points) on 16 vCPUs (AMD EPYC), summing to 3.8 min.", "r²SCAN single point (20 atoms, 15 k-points, cell with vacuum): 16 s on 4 vCPUs (AMD EPYC).", "r²SCAN single point (10 atoms, 160 k-points): 18 s on 4 vCPUs (Intel Xeon).", "r²SCAN single point, 3 runs: from 7 s (20 atoms, 80 k-points) to 28 s (60 atoms, 12 k-points, cell with vacuum) on 16 vCPUs (AMD EPYC), summing to 44 s.", "r²SCAN single point with band energies, 3 runs (cell with vacuum): from 29 s (30 atoms, 32 k-points, bands at 26 k-points) to 2.6 min (100 atoms, 12 k-points, bands at 17 k-points) on 16 vCPUs (AMD EPYC), summing to 4.3 min.", "r²SCAN single point with band energies, 2 runs (10 atoms, bands at 1 k-point): 11 s (80 k-points) and 11 s (96 k-points) on 4 vCPUs (AMD EPYC).", "HSE06 single point with band energies (10 atoms, 80 k-points, bands at 2 k-points): 24 s on 16 vCPUs (Intel Xeon).", "HSE06 single point, 3 runs (cell with vacuum): from 46 s (20 atoms, 15 k-points) to 4.7 min (60 atoms, 6 k-points) on 16 vCPUs (AMD EPYC), summing to 7.2 min.", "r²SCAN relaxation in a fixed cell (60 atoms, 6 k-points, cell with vacuum, 6 steps): 44 s on 16 vCPUs (Intel Xeon).", "Together these used 7.3 vCPU-hours.", "These runs were for 3 cuts of its faces together."]}}